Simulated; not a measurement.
{"formula": "FeNiPd14", "space_group": "Amm2", "property": "magnetocrystalline anisotropy and orbital moments", "method": {"name": "r²SCAN with spin–orbit coupling, in the projected form, by second variation, summed by tetrahedra", "program": "dft", "known_error": "On 20 ferromagnetic metals in our tests, given their measured structures and orders, it had the measured easy direction for 16 and the anisotropy constant within a factor of two for 10, but another order can reverse its sign. r²SCAN has no unique form for spins that can tilt. On 60 random magnets with small cells, in the DFT code but with smearing, older PAW data and coarser k-meshes, the spin–orbit part in its multicollinear form, which we trust less, differed from the projected form's by a median of 21%, and had the other sign for 6. In the projected form, second variation came within 10% of self-consistent runs for 56 of the 58 of those that had both."}, "notes": ["The anisotropy field is 2K/M, the magnetic hardness is √(K/μ₀M²), and the bound on the energy product is for a coercivity as large as that field.", "The anisotropy is for 0 K, and includes the dipolar energy. We haven't tested the orbital moments against measurements.", "An element's sites are numbered as they come in the structure.", "The remaining notes are on the crystal's structure and ground state.", "r²SCAN puts the magnetic metals Cr, Fe and Co too low in energy beside many of their compounds, so one that has been made can seem unstable, most of all where that element is among its competing phases.", "r²SCAN can give a metal moments that are too large, or that the real one lacks, and can choose the wrong order."], "values": {"anisotropy_constant_MJ_per_m3": 0.44, "anisotropy_energy_meV_per_magnetic_atom": 0.32, "easy_axis": "b", "hard_axis": "a", "direction_is_clear_of_the_k_point_error": true, "anisotropy_field_T": 2.4, "magnetic_hardness_parameter": 1.61, "bound_on_the_energy_product_kJ_per_m3": 42, "spin_magnetisation_T": 0.46, "orbital_moments_μB": {"spins along b": {"Fe": 0.064, "Ni": 0.077, "Pd1": 0.028, "Pd2": 0.043, "Pd3": 0.044, "Pd4": 0.047, "Pd5": 0.033, "Pd6": 0.049, "Pd7": 0.042}, "spins along c": {"Fe": 0.066, "Ni": 0.067, "Pd1": 0.029, "Pd2": 0.044, "Pd3": 0.039, "Pd4": 0.046, "Pd5": 0.041, "Pd6": 0.048, "Pd7": 0.042}}}, "structure": {"cell": {"a": 8.954, "b": 5.516, "c": 9.485}, "sites": [["Fe", "2a", 0, 0, 0], ["Ni", "2a", 0, 0, 0.4889], ["Pd", "2b", 0.5, 0, 0.3392], ["Pd", "2b", 0.5, 0, 0.8385], ["Pd", "4c", 0.2474, 0, 0.168], ["Pd", "4c", 0.2485, 0, 0.668], ["Pd", "4d", 0, 0.2492, 0.7412], ["Pd", "4e", 0.5, 0.2498, 0.0874], ["Pd", "8f", 0.2363, 0.2496, 0.9215]], "relaxed_in": "r²SCAN", "starting_structure": "a calculated one from the Alexandria database"}, "ground_state": {"method": "r²SCAN", "program": "dft", "energy_above_hull_meV_per_atom": 34, "magnetic_order": "ferromagnetic"}, "notes_on_the_results": {"notes": ["Spin–orbit coupling is added to the collinear state by second variation. In r²SCAN the spin moments within atomic spheres are Fe 3.57, Ni 1.21, Pd1 0.27, Pd2 0.34, Pd3 0.34, Pd4 0.33, Pd5 0.35, Pd6 0.38, Pd7 0.37 μB. The magnetic atoms are taken to be those of Fe and Ni.", "The easiest direction is b. Spins along c cost 0.321 meV per magnetic atom more, and along a, the hardest, 0.459. The barrier between the first two is K = 0.44 MJ/m³, to within about 0.07 from the k-points and how they are summed.", "In meV per magnetic atom, the energy along c less that along b is made of +0.207 from spin–orbit coupling in second variation with smearing, +0.097 from removing the smearing and +0.017 from the dipolar fields between the atoms (without a sample's shape). Half the change in each element's spin–orbit energy is Fe +0.025, Ni +0.064, Pd +0.123. That splits what two elements cause together equally between them, and would add up to the first part if second order were exact.", "Orbital moments are means over a site's atoms, projected on orthogonalised (Löwdin) atomic orbitals, in second variation, and positive where parallel to the atom's spin.", "The dipolar part is summed over the spin density of the run without spin–orbit coupling. It leaves out each atom's field on itself, taking an atom to be all the points that lie nearest to it. With touching spheres as the atoms, it would be +0.016 meV per magnetic atom, in place of +0.017.", "In its projected form, r²SCAN sees the spin density only along the direction that is being tested, so a tilt of the spins away from that direction has no exchange field.", "The finest k-mesh has 4,860 points. The directions' energies are summed on it by tetrahedra, which have no smearing but converge more slowly with the k-mesh. The density, the spin and orbital moments and the elements' shares have a Gaussian smearing of 0.1 eV. The PAW data and the cutoff, of 561 eV, are the defaults of the DFT code."]}, "run_times": {"this_property": ["r²SCAN single point (16 atoms, 180 k-points, spin-polarised): 81 s on 8 vCPUs (Intel Xeon).", "NumPy and SciPy, dipolar sum over the spin density: 8 s on 8 vCPUs (Intel Xeon).", "r²SCAN single point with force-theorem magnetic anisotropy, continued from the converged state, 2 runs (16 atoms, 180 k-points, spin-polarised): 12 min (1,440-point k-mesh for the non-self-consistent bands) and 27 min (4,860-point k-mesh for the non-self-consistent bands) on 8 vCPUs (Intel Xeon).", "Together these used 5.4 vCPU-hours."]}}